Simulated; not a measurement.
{"formula": "Mg5ZnO6", "space_group": "C2/m", "property": "point defect", "of": {"defect": "Mg vacancy", "site": ["Mg", "4g", 0, 0.3346, 0]}, "method": {"name": "r²SCAN supercell at one k-point, searched from several starting structures in PBEsol, corrected for its size, and set against HSE06's band edges", "program": "VASP 6.6.1, with our DFT code for the band edges and the permittivity, and pydefect 0.10.1 for the correction", "known_error": "This sort of defect wasn't checked systematically, but donors' levels deeper than 0.1 eV were 0.4 eV from measured ones on average, and anion vacancies' 0.6 eV, and localised holes were up to 0.8 eV too deep; formation energies were 0.5 eV off for Schottky and Frenkel pairs, nearly all in halides, and a like calculation of neutral oxygen vacancies was 0.8 eV off."}, "notes": ["At a charge of 0 or above, the vacancy's holes can bond the anions around it in many ways. So further starting structures brought those anions together, or moved one towards the empty site. The most promising new structures, if any, were also relaxed in r²SCAN, and count where it finds them clearly lower. A still lower one isn't ruled out.", "The remaining notes are on the crystal's structure and ground state.", "The gap in r²SCAN is typically 20 to 30% too narrow, by our tests."], "caution": "Some of these results are doubtful; see the notes after them.", "values": {"host_band_gap_eV": 5.5, "stable_charges": [0, -1, -2], "further_charges_may_be_stable": true, "transition_levels": [{"charges": "0/-1", "above_valence_band_eV": null, "below_conduction_band_eV": null}, {"charges": "-1/-2", "above_valence_band_eV": 1.66, "below_conduction_band_eV": 3.84, "kind": "hole localised at the defect"}], "formation_energy_with_fermi_level_at_valence_band_top_eV": {"+2": 4.09, "0": null, "-1": 4.48, "-2": 6.14}, "formation_energy_with_fermi_level_in_mid_gap_eV": 0.64, "growth_for_these_energies": {"favours_the_defect": "most", "chemical_potentials_from_elements_at_0_K_eV": {"Mg": -4.85}, "in_equilibrium_with": ["the phases into which the crystal would decompose, in its place", "O₂ gas at 1000 K and 1 bar", "solid MgO from the Materials Project"]}, "opposite_growth": {"chemical_potentials_from_elements_at_0_K_eV": {"Mg": -2.67}, "in_equilibrium_with": ["the phases into which the crystal would decompose, in its place", "elemental Zn", "solid MgO from the Materials Project", "solid ZnO from the Materials Project"], "adds_to_formation_energy_eV": 2.17}, "unpaired_electrons": {"-1": 1, "-2": 0}, "capture_of_a_carrier": {"charge_before": -1, "captures": "electron", "zero_phonon_line_eV": 3.84, "relaxation_energy_eV": 0.88, "mean_phonon_energy_meV": 73, "huang_rhys_factor": 12.0, "classical_barrier_to_nonradiative_capture_eV": 2.48, "emission_peak_if_radiative_eV": 2.96, "emission_width_at_300_K_eV": 0.64}}, "structure": {"cell": {"a": 5.164, "b": 8.94, "c": 5.163, "beta": 109.51}, "sites": [["Mg", "2a", 0, 0, 0], ["Mg", "4g", 0, 0.3346, 0], ["Mg", "4h", 0, 0.1669, 0.5], ["Zn", "2d", 0, 0.5, 0.5], ["O", "4i", 0.2467, 0, 0.7535], ["O", "8j", 0.2472, 0.1687, 0.2479]], "relaxed_in": "r²SCAN", "starting_structure": "a calculated one from the Alexandria database"}, "ground_state": {"method": "r²SCAN", "program": "our DFT code", "energy_above_hull_meV_per_atom": 15, "magnetic_order": "none"}, "notes_on_the_results": {"notes": ["Charges from +4 to −2 were calculated, in a supercell of 96 atoms whose images lie 10.3 Å apart. There, at one mean-value k-point, away from Γ, VASP relaxed 44 defect structures with PBEsol, and then, with r²SCAN, the best at each charge that the defect held. A relaxation stops, often at its first step in the second functional, once it is predicted to gain under 4 meV more in the first or 8 meV in the second, and that gain is counted. One that runs out of steps may have up to 50 meV left. The size correction (after Kumagai and Oba) uses a static permittivity of 11.3 to 11.4 by axis. Of three sites it is on the one that is lowest at a charge of −2, by 0.04 and 0.08 eV in PBEsol. Its other charges were started only there, and on another site its levels may differ.", "Aligned by the mean electrostatic potential, HSE06's valence-band top lies 0.93 eV below r²SCAN's, and its conduction-band bottom 0.13 eV above r²SCAN's, whose gap is 4.44 eV with the supercell's settings. Unless it is said below, a deep level stays put while those edges move, so its depth changes by that edge's shift.", "The level (0/−1) isn't given: a further hole may well be held like the one before it, but this method can't show how deeply. At the level (−1/−2) the hole is localised on and around one O (one with 4 Mg and 1 Zn neighbours). Its energy is taken from the orbital that it empties, in the distorted cell with that orbital filled, since r²SCAN would spread it out, and moves with the valence-band top from r²SCAN to HSE06.", "At a charge of −2, its 6 nearest O (at first 2.10 Å away) move about 0.15 Å outwards. At a charge of +2, one O atom nearby moves 1.8 Å, into the empty site, and then has 2 O at 1.51 Å. At a charge of −1 the defect has the localised hole. 35% of its orbital is on one O, with 31% on one Zn and 7% on another O nearby. The first O's bond to Zn, of 1.99 Å, shortens by 0.05 Å, and its 4 bonds to Mg, of 2.06 Å, lengthen by 0.07 Å.", "These energies put the crystal 15 meV per atom above its competing phases of other formulas, which is within the functional's error, so it is taken as level with them, which narrows the chemical potentials' range or fixes them.", "At a charge of −1 the defect can capture an electron from the conduction-band bottom, which frees 3.84 eV. The atoms then move, by 1.0 amu^½ Å in mass-weighted distance, and give 0.88 eV to phonons, so the emission peaks at 2.96 eV. Of that relaxation, 0.39 eV is the correction for the cell's size, mostly for the ions' polarisation beyond it. The motion and its forces are only those within the cell. By the forces that set off that motion, the phonons' mean energy is 73 meV, and so the Huang–Rhys factor is 12. That makes the band 0.60 eV wide at half its height in the cold, and 0.64 eV at 300 K. The two states' parabolas cross 2.5 eV up, which is the classical barrier to capture without light. Any error in HSE06's gap passes into these energies. Stiff modes rule the phonons' mean energy, so the Huang–Rhys factor is a lower bound. In our tests in GaN, this method's emission peaks were 0.15 to 0.9 eV too low.", "These further numbers aren't settled. By r²SCAN's own states, at +4, +3, +2, +1, 0, −1 and −2, without the trapped one, the metastable (0/−1) lies 0.22 eV above the valence-band top, and (+2/−1) lies 0.50 eV above the valence-band top. A carrier in a wide orbital is counted from its band edge there, and moves with it from r²SCAN to HSE06. The energy of so spread a hole depends on the cell. At its one k-point, the perfect crystal's highest filled level lies 0.25 eV below the valence-band top.", "By this method a hole also traps itself in the perfect crystal, by 0.55 eV, so no more than the rest of its depth binds it to the defect. Whether a charge more positive than 0 is stable isn't known, since that turns on an energy that this method can't give.", "These numbers aren't settled, and are only for information. With the Fermi level at the valence-band top, the formation energy came out at 6.72 eV at a charge of +4 and 4.34 eV or less at 0. A bound isn't a run's energy, but that of the next charge with a weakly bound carrier added.", "O₂ is taken as no richer than at 1000 K and 1 bar, and all else is at 0 K. With the Fermi level less than 2.43 eV below the conduction-band bottom its energy is below zero, so it would form until it had pushed the Fermi level back.", "Only the nearest neighbours are listed, so longer bonds may be left out. HSE06 often makes so wide a gap too narrow, by a few tenths of an eV or, in the widest, by over 2 eV, so levels may lie further from one edge or both than is given, and one just inside the true gap may be missed. The edges' error also passes into the formation energies of charged states, and of those with a shallow or localised carrier."]}, "run_times": {"this_property": ["Our DFT code, r²SCAN single point (12 atoms, 84 k-points): 6 s on 4 vCPUs (AMD EPYC).", "Our DFT code, HSE06 single point with band energies (12 atoms, 60 k-points, bands at 2 k-points): 35 s on 16 vCPUs (AMD EPYC).", "Our DFT code, r²SCAN single point with band energies (12 atoms, 192 k-points, bands at 4 k-points): 11 s on 4 vCPUs (AMD EPYC).", "Our DFT code, r²SCAN DFPT Γ-point phonons, permittivity and Born charges with their ground state (12 atoms, 84 k-points, further k-points of its own for the field's response): 22 s on 16 vCPUs (AMD EPYC).", "pydefect, finite-size charge corrections, 40 runs: 2 to 3 s each on 4 vCPUs, summing to 82 s.", "Its runs, timed or not, include those on the perfect crystal, and any on an element, but not those behind its hull of competing phases."]}}